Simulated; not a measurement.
{"formula": "CoCr(PO4)2", "space_group": "P2_1/m", "property": "effective masses", "method": {"name": "r²SCAN+U without spin–orbit coupling or phonons, as the bare bands' conductivity masses, averaged over each edge's carriers at 300 K", "program": "The DFT code and BoltzTraP2 26.3.1"}, "notes": ["A carrier's mass is the harmonic mean over directions.", "The distance to the next band is the least at one k-point, among the states within 0.1 eV of the edge.", "A density-of-states mass is that of one band with both spins which would hold as many carriers.", "The moments are held in their order, which a real crystal may have lost at 300 K. Another order, even of nearly the same energy, can halve or double a heavy mass.", "These masses can depend strongly on the U, and with the same U two codes differed by a quarter in one of our tests. Real carriers in such a crystal may hop as small polarons, which are left out.", "Coordinates of k are in the reciprocal axes of the conventional cell.", "The remaining notes are on the crystal's structure and ground state.", "In our tests on oxides, the gap in r²SCAN with a U missed measured ones by 0.5 eV on average, and was about as often too wide as too narrow.", "r²SCAN+U can choose the wrong magnetic order, or give one to a crystal that really has none."], "caution": "Some of these results are doubtful; see the notes after them.", "values": {"electron_mass_mₑ": 15, "electron_masses_by_direction_mₑ": {"at 12° from the normal to the bc plane": 8.4, "along b": 20, "at 12° from c": 29}, "electron_density_of_states_mass_mₑ": 7.2, "effective_density_of_conduction_states_at_300_K_per_cm3": 4.8e+20, "conduction_bottom_at": "zone-boundary point k = (0.5, 0, 0)", "distance_to_the_next_conduction_band_of_its_spin_eV": 0.0, "distance_to_the_conduction_bottom_of_the_other_spin_eV": 3.33, "hole_mass_mₑ": 3.3, "hole_masses_by_direction_mₑ": {"at 14° from c": 1.8, "at 14° from the normal to the bc plane": 4.8, "along b": 7.7}, "hole_density_of_states_mass_mₑ": 3.2, "effective_density_of_valence_states_at_300_K_per_cm3": 1.5e+20, "valence_top_at": "near k = (0, 0.26, 0.5)", "distance_to_the_next_valence_band_of_its_spin_eV": 0.0, "distance_to_the_valence_top_of_the_other_spin_eV": 0.8}, "structure": {"cell": {"a": 4.75, "b": 5.713, "c": 9.666, "beta": 92}, "sites": [["Co", "2e", 0.0478, 0.25, 0.2317], ["Cr", "2e", 0.4454, 0.25, 0.7301], ["P", "2e", 0.6157, 0.25, 0.4118], ["P", "2e", 0.8881, 0.25, 0.9088], ["O", "2e", 0.1996, 0.25, 0.8849], ["O", "2e", 0.2976, 0.25, 0.3824], ["O", "2e", 0.6752, 0.25, 0.566], ["O", "2e", 0.8422, 0.25, 0.0647], ["O", "4f", 0.2406, 0.5392, 0.6617], ["O", "4f", 0.2736, 0.5427, 0.1637]], "relaxed_in": "r²SCAN+U (U = 2.3 eV on Co and 1 eV on Cr)", "starting_structure": "a calculated one from the Alexandria database"}, "ground_state": {"method": "r²SCAN+U", "program": "dft", "energy_above_hull_meV_per_atom": 36, "magnetic_order": "ferrimagnetic", "kind_of_order_is_decided_in_this_method": false}, "notes_on_the_results": {"notes": ["The gap of these bands, 0.89 eV, is well under HSE06's, 2.30, but HSE06 can overstate the gaps of such compounds, so either may be the nearer.", "The remaining notes are on the crystal's structure and ground state.", "The magnetic order is undecided, since the lowest states are too close to rank with confidence.", "The gap depends on the order: in r²SCAN+U and on the same k-points, another state, with opposed spins and no net moment, has a gap that is 0.14 eV wider."], "on_the_method": {"known_error": "We have no test on magnets or on bands as narrow as its electrons' and holes', whose masses depend strongly on the functional and the U, and whose real carriers often hop as small polarons."}}, "run_times": {"this_property": ["r²SCAN+U single point with band energies, 6 runs (24 atoms, 168 k-points, spin-polarised): from 20 s (bands at 1 k-point) to 60 s (bands at 320 k-points) on 16 vCPUs (AMD EPYC), summing to 4.3 min.", "BoltzTraP2, band interpolation and Boltzmann transport (24 atoms, 10 bands, 540 irreducible k-points): 9 s on 4 vCPUs (AMD EPYC).", "Together these used 70 vCPU-minutes."]}}